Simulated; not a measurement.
{"formula": "Ba2Ga3Si", "space_group": "Fmmm", "property": "plasma frequency and Fermi velocity", "method": {"name": "r²SCAN", "program": "The DFT code and BoltzTraP2 26.3.1", "known_error": "In our tests on 28 metals, its plasma frequencies missed the measured ones by 13% in the median and were mostly too high, most of all in the magnets Fe and FeSn, at 1.7 and 2.6 times the measured."}, "notes": ["BoltzTraP2 interpolated the bands from 280 irreducible k-points. The sums over the Fermi surface are at 300 K, without spin–orbit coupling. The plasma frequency is Drude's, unscreened. All electrons are taken to have one mean free path λ, which isn't calculated. Correlations that make electrons heavier are left out."], "structure": {"cell": {"a": 8.672, "b": 10.271, "c": 15.012}, "sites": [["Ba", "8f", 0.25, 0.25, 0.25], ["Ba", "8h", 0, 0.2436, 0], ["Ga", "8i", 0, 0, 0.3325], ["Ga", "16n", 0.2496, 0, 0.084], ["Si", "8i", 0, 0, 0.1673]], "relaxed_in": "r²SCAN", "starting_structure": "a calculated one from the Open Quantum Materials Database"}, "values": {"plasma_frequency_eV": 1.79, "rms_fermi_velocity_1e5_m_per_s": 2.9, "resistivity_times_mean_free_path_1e-16_ohm_m2": 48.5, "lowest_plasma_frequency_eV": 1.38, "highest_plasma_frequency_eV": 2.04, "resistivity_times_mean_free_path_along_best_axis_1e-16_ohm_m2": 40.1, "resistivity_times_mean_free_path_along_worst_axis_1e-16_ohm_m2": 76.2}, "ground_state": {"method": "r²SCAN", "program": "dft", "energy_above_hull_meV_per_atom": 0, "magnetic_order": "none"}, "notes_on_the_results": {"notes": ["The plasma frequency is 2.04 eV along a, 1.89 along c and 1.38 along b, with a root mean square of 1.79. On their own k-mesh, these sums have 0.41 states per eV and atom at the Fermi level.", "The resistivity times λ is 40.1 × 10⁻¹⁶ Ω m² along a, 42.0 along c and 76.2 along b, with a harmonic mean of 48.5."]}, "run_times": {"this_property": ["r²SCAN single point with band energies, 5 runs (12 atoms, 144 k-points): from 15 s (bands at 50 k-points) to 29 s (bands at 320 k-points) on 16 vCPUs (AMD EPYC), summing to 1.9 min.", "BoltzTraP2, band interpolation and Boltzmann transport, 3 runs (12 atoms, 6 bands): from 2 s (50 irreducible k-points) to 3 s (280 irreducible k-points) on 4 vCPUs (Intel Xeon), summing to 7 s.", "Together these used 31 vCPU-minutes."]}}